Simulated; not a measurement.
{"formula": "Sr2RhAuC", "space_group": "P4/mmm", "property": "Bader charges", "method": {"name": "r²SCAN, with Bader's analysis of the density", "program": "our DFT code", "known_error": "In our tests on over 100 crystals, our DFT code's and VASP's mean charges of an element differed by 0.01 e in the median, and by about 0.3 e at most, in perchlorates, where our DFT code's match a calculation with all the electrons."}, "notes": ["A Bader charge is not an oxidation state: in a salt it's usually smaller, and in an alloy it also counts how the atoms share the space.", "Our own script averages the atoms' charges, and gives any maximum of the density on a bond between two like atoms of a non-metal or metalloid to those atoms.", "Electrons between the atoms, as in an electride, count as an atom's unless the density has a maximum there.", "The values leave out spin–orbit coupling."], "values": {"mean_charges_e": {"Sr": 1.42, "Rh": -0.49, "Au": -1.12, "C": -1.23}, "mean_basin_volumes_Å3": {"Sr": 18.9, "Rh": 26.5, "Au": 36.2, "C": 14.7}}, "structure": {"cell": {"a": 5.477, "c": 3.84}, "sites": [["Sr", "2e", 0, 0.5, 0.5], ["Rh", "1a", 0, 0, 0], ["Au", "1c", 0.5, 0.5, 0], ["C", "1b", 0, 0, 0.5]], "relaxed_in": "r²SCAN", "starting_structure": "a calculated one from the Alexandria database"}, "ground_state": {"method": "r²SCAN", "program": "our DFT code", "energy_above_hull_meV_per_atom": 96, "magnetic_order": "none"}, "run_times": {"this_property": ["Our DFT code, r²SCAN single point with Bader charges (5 atoms, 784 k-points): 14 s on 4 vCPUs (Intel Xeon)."]}}